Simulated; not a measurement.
{"formula": "LaCrMoO6", "space_group": "P-31c", "property": "electric field gradients and quadrupole couplings", "method": {"name": "r²SCAN+U (U = 1 eV on Cr and 2.7 eV on Mo)", "program": "dft", "known_error": "In our tests on 74 crystals, none a known magnet or with a U, 83 quadrupole couplings lay typically 10% from the measured ones, but small ones can be far off, and in four salts with nearly degenerate d orbitals Fe's Mössbauer splittings were mostly 1.6 to 3 times too large."}, "notes": ["The gradients are for atoms at rest. Vzz is the tensor's principal value of largest size. A coupling is the size of eQVzz/h, for the isotope's tabulated quadrupole moment Q (Stone, IAEA, INDC(NDS)-0833, 2021).", "The gradients are those of the magnetic state, whose order, uneven filling of the orbitals or slight distortion can give a site a gradient or an asymmetry that the structure's symmetry forbids. Where it makes a site's atoms differ, the largest is given. An NQR line leaves out the hyperfine field of that order, which would split it.", "The remaining notes are on the crystal's structure and ground state.", "In our tests on oxides, the gap in r²SCAN with a U missed measured ones by 0.5 eV on average, and was about as often too wide as too narrow.", "r²SCAN+U can choose the wrong magnetic order, or give one to a crystal that really has none."], "caution": "The crystal's structure or ground state is in some doubt; see the notes after the results.", "structure": {"cell": {"a": 5.152, "c": 10.308}, "sites": [["La", "2b", 0, 0, 0], ["Cr", "2c", "1/3", "2/3", 0.25], ["Mo", "2d", "2/3", "1/3", 0.25], ["O", "12i", 0.0083, 0.3792, 0.6456]], "relaxed_in": "r²SCAN+U (U = 1 eV on Cr and 2.7 eV on Mo)", "starting_structure": "a calculated one from the Open Quantum Materials Database"}, "values": {"sites": {"La": {"Vzz_1e21_V_per_m2": -5.66, "asymmetry": 0.0, "Vzz_axis": "along c", "isotope": "139La", "quadrupole_coupling_size_MHz": 28.2, "highest_NQR_line_MHz": 6.04}, "Cr": {"Vzz_1e21_V_per_m2": -0.028, "asymmetry": 0.0, "isotope": "53Cr", "quadrupole_coupling_size_MHz": 0.1, "highest_NQR_line_MHz": 0.05}, "Mo": {"Vzz_1e21_V_per_m2": 2.7, "asymmetry": 0.0, "isotope": "95Mo", "quadrupole_coupling_size_MHz": 1.44, "highest_NQR_line_MHz": 0.432}, "O": {"Vzz_1e21_V_per_m2": -1.7, "asymmetry": 0.43, "isotope": "17O", "quadrupole_coupling_size_MHz": 1.05, "highest_NQR_line_MHz": 0.305}}}, "ground_state": {"method": "r²SCAN+U", "program": "dft", "energy_above_hull_meV_per_atom": 51, "magnetic_order": "ferromagnetic", "kind_of_order_is_decided_in_this_method": false}, "notes_on_the_results": {"notes": ["The remaining notes are on the crystal's structure and ground state.", "The magnetic order is undecided, since the lowest states are too close to rank with confidence.", "The gap depends on the order: in r²SCAN+U and on the same k-points, another state, with opposed spins and no net moment, has a gap that is 0.13 eV wider."]}, "run_times": {"this_property": ["r²SCAN+U single point with electric field gradients (18 atoms, 196 k-points, spin-polarised): 17 s on 16 vCPUs (AMD EPYC)."]}}